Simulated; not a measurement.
{"formula": "InNbF6", "space_group": "R-3m", "property": "elastic stiffness", "method": {"name": "r²SCAN, from the stresses under strains of about 1% with the atoms relaxed, at 0 K", "program": "dft", "known_error": "In our tests of r²SCAN on semiconductors and insulators without moments, the bulk modulus was typically 6% from the measured one (167 crystals), and the shear modulus 4%, mostly too high (57)."}, "notes": ["The constants are the independent ones, in Voigt's notation, with x along a and y in the plane of a and b.", "The first three moduli are a polycrystal's, as Hill's means of Reuss's and Voigt's bounds, and they give the sound speeds and the Debye temperature. The hydrostatic bulk modulus is a single crystal's, in the limit of zero pressure. The minimum conductivity is Cahill's estimate of what vibrations alone would carry in the same solid fully disordered, at high temperature, and isn't the crystal's.", "An elastically stable crystal can still have unstable vibrations.", "The remaining notes are on the crystal's structure and ground state.", "The gap of a halide in r²SCAN is typically 25 to 35% too narrow, by our tests."], "structure": {"cell": {"a": 7.692, "c": 7.878}, "sites": [["In", "3a", 0, 0, 0], ["Nb", "3b", 0, 0, 0.5], ["F", "18h", 0.1157, 0.8843, 0.6424]], "relaxed_in": "r²SCAN", "starting_structure": "a calculated one from the Alexandria database"}, "values": {"bulk_modulus_GPa": 19.6, "shear_modulus_GPa": 6.2, "young_modulus_GPa": 16.8, "poisson_ratio": 0.36, "elastically_stable": true, "elastic_constants_GPa": {"C11": 37.6, "C12": 20.3, "C13": 10.2, "C33": 26.3, "C44": 3.2, "C14": -0.3}, "density_g_per_cm3": 3.97, "hydrostatic_bulk_modulus_GPa": 18.8, "bulk_modulus_bounds_GPa": [18.8, 20.3], "shear_modulus_bounds_GPa": [5.3, 7.1], "universal_anisotropy_index": 1.7, "bulk_over_shear_modulus": 3.16, "young_moduli_along_x_y_z_GPa": [25.6, 25.6, 22.7], "linear_compressibilities_along_x_y_z_per_TPa": [12.2, 12.2, 28.5], "longitudinal_sound_speed_km_per_s": 2.65, "transverse_sound_speed_km_per_s": 1.25, "mean_sound_speed_km_per_s": 1.41, "debye_temperature_K": 163, "minimum_lattice_thermal_conductivity_W_per_m_K": 0.44}, "ground_state": {"method": "r²SCAN", "program": "dft", "energy_above_hull_meV_per_atom": 10, "magnetic_order": "none"}, "notes_on_the_results": {"notes": ["The remaining notes are on the crystal's structure and ground state.", "The crystal lies 10 meV per atom above another structure of this formula, one from our own calculations in space group P2/c."]}, "run_times": {"this_property": ["r²SCAN relaxation in a fixed cell for the elastic constants, 4 runs (8 atoms, 175 k-points): from 7 s (3 steps) to 9 s (5 steps) on 16 vCPUs (AMD EPYC), summing to 33 s.", "r²SCAN relaxation in a fixed cell for the elastic constants (8 atoms, 175 k-points, 1 step): 6 s on 4 vCPUs (AMD EPYC).", "Together these used 9.2 vCPU-minutes."]}}